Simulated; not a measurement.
{"series": "H beside an impurity on one Si site of 4H-SiC (at Si146) in a stack of SiO₂ on the polar faces of 4H-SiC, by the impurity", "what_changes": "the impurity", "about": "These values are gathered from the members' own records, and the series may have further members that aren't given here. A pair of members is compared in the methods that have both. The methods disagree on it if two put it in opposite orders, each by more than any stated margin, and it's otherwise too close to tell if one is within that margin. Signs are counted likewise. A percentage is null where the mean size is within the margin. Agreement between methods doesn't show that they're right.", "quantities": [{"quantity": "the binding energy against the free atoms or radicals, in eV, with the Fermi level at mid-gap in 4H-SiC", "methods_and_checks": ["Plane-wave PAW DFT, with waves that fade out about a cutoff of 510 eV and end at 561, the one k-point (¼, ¼, ¼) and 0.01 eV of Gaussian smearing. The meta-GGA r²SCAN and the screened hybrid HSE06 each relaxed all the atoms, at a fixed lattice. The learned potential PET-MAD proposed the forms. Each defect is in its lowest held charge, and a group such as OH is whole unless a note says otherwise. A layer's band edges are calculated apart, in the same functional on a k-mesh, and lined up by the potential at its inner atoms. They are the bulk material's, and lack a thin layer's confinement, though a monolayer's are those of the lone sheet. A crystal's have r²SCAN's shift from spin–orbit coupling, which nothing else has, and a glass's lie in the tails of its bands. Against 10 measured activation energies of H₂'s reaction with dangling bonds and of the H's loss, with zero-point terms, HSE06 was 0.35 eV off on average (16% of their size). That missed our marks, but beat predicting no change between like cases. The others' mean misses were: HISS 0.36 eV (17%), r²SCAN 0.39 eV (18%). At the Si and Ge of a channel, its barriers counted from H₂ in the gas were on average 0.33 eV too low (21%), and its energies to free an H atom 0.48 eV too high (18%). Some of the measured barriers count from H₂ dissolved in the oxide, which could move that first error by 0.1 eV (6%) either way. Those are all in Si, SiGe, SiC or SiO₂, and no other material's, passivant's or step's energy was checked. r²SCAN's anharmonic X–H stretches were on average 2.6% from 12 measured ones, some of them on free surfaces. That failed our check, as it did no better between like cases than predicting no change. Against 10 measured levels of dangling bonds at Si and SiC under SiO₂, HSE06 was 0.58 eV off on average (28% of the gap). That failed our check, as it did no better between like cases than predicting no change. On Si its +1/0 levels were on average 0.31 eV too low (28%), and its 0/−1 levels 0.13 eV too high (12%). On SiC those of a C adatom over a second-layer C, which may not be the measured centre, were 2.01 eV too high (62%). On the hollow site, which was tried afterwards, its +1/0 level was 0.43 eV too low (13%), and its 0/−1 level 0.92 eV too high (28%). Against 46 measured levels of main-group defects in bulk crystals, placed in the middle of such stacks' channels, HSE06 gave a value for 43, and was 0.13 eV off on average (7% of the gap). That missed our marks, but beat predicting no change between like cases. Against 24 measured levels of transition metals placed likewise, HSE06 was 0.18 eV off on average (13% of the gap). That passed our check. Against 9 measured levels in insulators, which are less surely assigned, HSE06 gave a value for 7, and was 0.54 eV off on average (8% of the insulator's calculated gap), mostly too low. That missed our marks, but beat predicting no change between like cases. Against 36 measured valence offsets at insulators, HSE06 was 0.73 eV off on average (36% of their size), mostly too low. That missed our marks, but beat predicting no change between like cases. HSE06's isotropic hyperfine couplings were a median of 22% from 9 measured ones. That missed our marks, but beat predicting no change between like cases. For SiO₂ on the polar faces of 4H-SiC, the HSE06 barrier for holes from 4H-SiC into amorphous SiO₂, at its (0001) face, is 0.64 eV (23%) under the median of 4 laboratories' measurements, which span 1.1 eV. For SiO₂ on the polar faces of 4H-SiC, the HSE06 barrier for electrons from the valence edge of 4H-SiC into amorphous SiO₂, at its (0001) face, is 0.72 eV (12%) under one laboratory's measurement."], "members": [{"member": "Al", "note": "At mid-gap HSE06 has the charge −1 when bare, and 0 with the passivant. Bare: In HSE06's charge 0 the unpaired carrier is diffuse, with 38% of its spin near the defect and at most 14% on any atom, and the level 0/−1 lies near or past a band edge. So that may be a shallow state which this small cell confines, and whose depth it can't give.", "HSE06": 1.54, "HISS": 1.64, "r²SCAN": 1.44}, {"member": "B", "note": "At mid-gap HSE06 has the charge −1 when bare, and 0 with the passivant. With the passivant: In HSE06's charge −1 the unpaired carrier is diffuse, with 49% of its spin near the defect and at most 18% on any atom, and the level 0/−1 lies near or past a band edge. So that may be a shallow state which this small cell confines, and whose depth it can't give.", "HSE06": 2.79, "HISS": 2.96, "r²SCAN": 2.74}, {"member": "C", "note": "In HSE06's charge +1 and 0 the passivant isn't bonded to C283, as it is in the rest. A level between the two sorts moves the passivant, which may have a barrier.", "HSE06": 2.09, "HISS": 2.18, "r²SCAN": 2.3}, {"member": "N", "note": "At mid-gap HSE06 has the charge +1 when bare, and 0 with the passivant. In HSE06's charge 0 the passivant isn't bonded to N283, as it is in the rest. A level between the two sorts moves the passivant, which may have a barrier. Bare: In HSE06 these atoms have left their sites in the clean stack, by up to 2.7 Å: in charge +1, 0 and −1, N283 and C130. The energies and levels of such a charge include that rearrangement. With the passivant: In HSE06 these atoms have left their sites in the clean stack, by up to 2.5 Å: in charge +2, +1 and 0, N283 and C128. The energies and levels of such a charge include that rearrangement.", "HSE06": 2.9, "HISS": 3.01, "r²SCAN": 2.94}, {"member": "P", "note": "At mid-gap HSE06 has the charge +1 when bare, and 0 with the passivant. In HSE06's charge +2 the passivant isn't bonded to P283, as it is in the rest. A level between the two sorts moves the passivant, which may have a barrier. Bare: In HSE06's charge 0 the unpaired carrier is diffuse, with 63% of its spin near the defect and at most 14% on any atom, and the level +1/0 lies near or past a band edge. So that may be a shallow state which this small cell confines, and whose depth it can't give.", "HSE06": 0.26, "HISS": 0.09, "r²SCAN": 0.44}], "agreement": {"margin": 0.05, "all methods": {"on_each_member's_sign": {"agree": 5, "disagree": 0}, "on_each_pair's_order": {"agree": 9, "disagree": 0, "too_close_to_tell": 1}}, "HISS against HSE06": {"on_each_member's_sign": {"agree": 5, "disagree": 0}, "on_each_pair's_order": {"agree": 9, "disagree": 0, "too_close_to_tell": 1}, "mean_difference": 0.06, "mean_absolute_difference_as_percent_of_the_mean_size": 6.7, "mean_absolute_difference_in_changes_between_members_as_percent_of_their_mean_size": 10.7}, "r²SCAN against HSE06": {"on_each_member's_sign": {"agree": 5, "disagree": 0}, "on_each_pair's_order": {"agree": 10, "disagree": 0}, "mean_difference": 0.056, "mean_absolute_difference_as_percent_of_the_mean_size": 6.1, "mean_absolute_difference_in_changes_between_members_as_percent_of_their_mean_size": 13.0}}}, {"quantity": "the energy that passivation takes up, in eV, with atoms exchanged with their elements and the Fermi level at mid-gap in 4H-SiC", "methods_and_checks": ["Plane-wave PAW DFT, with waves that fade out about a cutoff of 510 eV and end at 561, the one k-point (¼, ¼, ¼) and 0.01 eV of Gaussian smearing. The meta-GGA r²SCAN and the screened hybrid HSE06 each relaxed all the atoms, at a fixed lattice. The learned potential PET-MAD proposed the forms. Each defect is in its lowest held charge, and a group such as OH is whole unless a note says otherwise. A layer's band edges are calculated apart, in the same functional on a k-mesh, and lined up by the potential at its inner atoms. They are the bulk material's, and lack a thin layer's confinement, though a monolayer's are those of the lone sheet. A crystal's have r²SCAN's shift from spin–orbit coupling, which nothing else has, and a glass's lie in the tails of its bands. Against 10 measured activation energies of H₂'s reaction with dangling bonds and of the H's loss, with zero-point terms, HSE06 was 0.35 eV off on average (16% of their size). That missed our marks, but beat predicting no change between like cases. The others' mean misses were: HISS 0.36 eV (17%), r²SCAN 0.39 eV (18%). At the Si and Ge of a channel, its barriers counted from H₂ in the gas were on average 0.33 eV too low (21%), and its energies to free an H atom 0.48 eV too high (18%). Some of the measured barriers count from H₂ dissolved in the oxide, which could move that first error by 0.1 eV (6%) either way. Those are all in Si, SiGe, SiC or SiO₂, and no other material's, passivant's or step's energy was checked. r²SCAN's anharmonic X–H stretches were on average 2.6% from 12 measured ones, some of them on free surfaces. That failed our check, as it did no better between like cases than predicting no change. Against 10 measured levels of dangling bonds at Si and SiC under SiO₂, HSE06 was 0.58 eV off on average (28% of the gap). That failed our check, as it did no better between like cases than predicting no change. On Si its +1/0 levels were on average 0.31 eV too low (28%), and its 0/−1 levels 0.13 eV too high (12%). On SiC those of a C adatom over a second-layer C, which may not be the measured centre, were 2.01 eV too high (62%). On the hollow site, which was tried afterwards, its +1/0 level was 0.43 eV too low (13%), and its 0/−1 level 0.92 eV too high (28%). Against 46 measured levels of main-group defects in bulk crystals, placed in the middle of such stacks' channels, HSE06 gave a value for 43, and was 0.13 eV off on average (7% of the gap). That missed our marks, but beat predicting no change between like cases. Against 24 measured levels of transition metals placed likewise, HSE06 was 0.18 eV off on average (13% of the gap). That passed our check. Against 9 measured levels in insulators, which are less surely assigned, HSE06 gave a value for 7, and was 0.54 eV off on average (8% of the insulator's calculated gap), mostly too low. That missed our marks, but beat predicting no change between like cases. Against 36 measured valence offsets at insulators, HSE06 was 0.73 eV off on average (36% of their size), mostly too low. That missed our marks, but beat predicting no change between like cases. HSE06's isotropic hyperfine couplings were a median of 22% from 9 measured ones. That missed our marks, but beat predicting no change between like cases. For SiO₂ on the polar faces of 4H-SiC, the HSE06 barrier for holes from 4H-SiC into amorphous SiO₂, at its (0001) face, is 0.64 eV (23%) under the median of 4 laboratories' measurements, which span 1.1 eV. For SiO₂ on the polar faces of 4H-SiC, the HSE06 barrier for electrons from the valence edge of 4H-SiC into amorphous SiO₂, at its (0001) face, is 0.72 eV (12%) under one laboratory's measurement."], "members": [{"member": "Al", "note": "At mid-gap HSE06 has the charge −1 when bare, and 0 with the passivant. Bare: In HSE06's charge 0 the unpaired carrier is diffuse, with 38% of its spin near the defect and at most 14% on any atom, and the level 0/−1 lies near or past a band edge. So that may be a shallow state which this small cell confines, and whose depth it can't give.", "HSE06": 0.73, "HISS": 0.62, "r²SCAN": 0.9}, {"member": "B", "note": "At mid-gap HSE06 has the charge −1 when bare, and 0 with the passivant. With the passivant: In HSE06's charge −1 the unpaired carrier is diffuse, with 49% of its spin near the defect and at most 18% on any atom, and the level 0/−1 lies near or past a band edge. So that may be a shallow state which this small cell confines, and whose depth it can't give.", "HSE06": -0.52, "HISS": -0.69, "r²SCAN": -0.4}, {"member": "C", "note": "In HSE06's charge +1 and 0 the passivant isn't bonded to C283, as it is in the rest. A level between the two sorts moves the passivant, which may have a barrier.", "HSE06": 0.17, "HISS": 0.08, "r²SCAN": 0.03}, {"member": "N", "note": "At mid-gap HSE06 has the charge +1 when bare, and 0 with the passivant. In HSE06's charge 0 the passivant isn't bonded to N283, as it is in the rest. A level between the two sorts moves the passivant, which may have a barrier. Bare: In HSE06 these atoms have left their sites in the clean stack, by up to 2.7 Å: in charge +1, 0 and −1, N283 and C130. The energies and levels of such a charge include that rearrangement. With the passivant: In HSE06 these atoms have left their sites in the clean stack, by up to 2.5 Å: in charge +2, +1 and 0, N283 and C128. The energies and levels of such a charge include that rearrangement.", "HSE06": -0.63, "HISS": -0.75, "r²SCAN": -0.61}, {"member": "P", "note": "At mid-gap HSE06 has the charge +1 when bare, and 0 with the passivant. In HSE06's charge +2 the passivant isn't bonded to P283, as it is in the rest. A level between the two sorts moves the passivant, which may have a barrier. Bare: In HSE06's charge 0 the unpaired carrier is diffuse, with 63% of its spin near the defect and at most 14% on any atom, and the level +1/0 lies near or past a band edge. So that may be a shallow state which this small cell confines, and whose depth it can't give.", "HSE06": 2.0, "HISS": 2.17, "r²SCAN": 1.9}], "agreement": {"margin": 0.05, "all methods": {"on_each_member's_sign": {"agree": 4, "disagree": 0, "too_close_to_tell": 1}, "on_each_pair's_order": {"agree": 10, "disagree": 0}}, "HISS against HSE06": {"on_each_member's_sign": {"agree": 5, "disagree": 0}, "on_each_pair's_order": {"agree": 10, "disagree": 0}, "mean_difference": -0.064, "mean_absolute_difference_as_percent_of_the_mean_size": 16.3, "mean_absolute_difference_in_changes_between_members_as_percent_of_their_mean_size": 10.9}, "r²SCAN against HSE06": {"on_each_member's_sign": {"agree": 4, "disagree": 0, "too_close_to_tell": 1}, "on_each_pair's_order": {"agree": 10, "disagree": 0}, "mean_difference": 0.014, "mean_absolute_difference_as_percent_of_the_mean_size": 13.6, "mean_absolute_difference_in_changes_between_members_as_percent_of_their_mean_size": 12.9}}}, {"quantity": "the level 0/−1 with the passivant, in eV over the valence edge of 4H-SiC", "methods_and_checks": ["Plane-wave PAW DFT, with waves that fade out about a cutoff of 510 eV and end at 561, the one k-point (¼, ¼, ¼) and 0.01 eV of Gaussian smearing. The meta-GGA r²SCAN and the screened hybrid HSE06 each relaxed all the atoms, at a fixed lattice. The learned potential PET-MAD proposed the forms. Each defect is in its lowest held charge, and a group such as OH is whole unless a note says otherwise. A layer's band edges are calculated apart, in the same functional on a k-mesh, and lined up by the potential at its inner atoms. They are the bulk material's, and lack a thin layer's confinement, though a monolayer's are those of the lone sheet. A crystal's have r²SCAN's shift from spin–orbit coupling, which nothing else has, and a glass's lie in the tails of its bands. Against 10 measured activation energies of H₂'s reaction with dangling bonds and of the H's loss, with zero-point terms, HSE06 was 0.35 eV off on average (16% of their size). That missed our marks, but beat predicting no change between like cases. The others' mean misses were: HISS 0.36 eV (17%), r²SCAN 0.39 eV (18%). At the Si and Ge of a channel, its barriers counted from H₂ in the gas were on average 0.33 eV too low (21%), and its energies to free an H atom 0.48 eV too high (18%). Some of the measured barriers count from H₂ dissolved in the oxide, which could move that first error by 0.1 eV (6%) either way. Those are all in Si, SiGe, SiC or SiO₂, and no other material's, passivant's or step's energy was checked. r²SCAN's anharmonic X–H stretches were on average 2.6% from 12 measured ones, some of them on free surfaces. That failed our check, as it did no better between like cases than predicting no change. Against 10 measured levels of dangling bonds at Si and SiC under SiO₂, HSE06 was 0.58 eV off on average (28% of the gap). That failed our check, as it did no better between like cases than predicting no change. On Si its +1/0 levels were on average 0.31 eV too low (28%), and its 0/−1 levels 0.13 eV too high (12%). On SiC those of a C adatom over a second-layer C, which may not be the measured centre, were 2.01 eV too high (62%). On the hollow site, which was tried afterwards, its +1/0 level was 0.43 eV too low (13%), and its 0/−1 level 0.92 eV too high (28%). Against 46 measured levels of main-group defects in bulk crystals, placed in the middle of such stacks' channels, HSE06 gave a value for 43, and was 0.13 eV off on average (7% of the gap). That missed our marks, but beat predicting no change between like cases. Against 24 measured levels of transition metals placed likewise, HSE06 was 0.18 eV off on average (13% of the gap). That passed our check. Against 9 measured levels in insulators, which are less surely assigned, HSE06 gave a value for 7, and was 0.54 eV off on average (8% of the insulator's calculated gap), mostly too low. That missed our marks, but beat predicting no change between like cases. Against 36 measured valence offsets at insulators, HSE06 was 0.73 eV off on average (36% of their size), mostly too low. That missed our marks, but beat predicting no change between like cases. HSE06's isotropic hyperfine couplings were a median of 22% from 9 measured ones. That missed our marks, but beat predicting no change between like cases. For SiO₂ on the polar faces of 4H-SiC, the HSE06 barrier for holes from 4H-SiC into amorphous SiO₂, at its (0001) face, is 0.64 eV (23%) under the median of 4 laboratories' measurements, which span 1.1 eV. For SiO₂ on the polar faces of 4H-SiC, the HSE06 barrier for electrons from the valence edge of 4H-SiC into amorphous SiO₂, at its (0001) face, is 0.72 eV (12%) under one laboratory's measurement."], "members": [{"member": "B", "note": "With the passivant: In HSE06's charge −1 the unpaired carrier is diffuse, with 49% of its spin near the defect and at most 18% on any atom, and the level 0/−1 lies near or past a band edge. So that may be a shallow state which this small cell confines, and whose depth it can't give.", "HSE06": 3.51, "HISS": 4.09, "TASK": 3.34, "r²SCAN": 2.99}, {"member": "C", "note": "In HSE06's charge +1 and 0 the passivant isn't bonded to C283, as it is in the rest. A level between the two sorts moves the passivant, which may have a barrier.", "HSE06": 2.2, "HISS": 2.6, "TASK": 1.96, "r²SCAN": 1.82}], "agreement": {"margin": 0.05, "HISS against HSE06": {"on_each_member's_sign": {"agree": 2, "disagree": 0}, "on_each_pair's_order": {"agree": 1, "disagree": 0}, "mean_difference": 0.49, "mean_absolute_difference_as_percent_of_the_mean_size": 17.2, "mean_absolute_difference_in_changes_between_members_as_percent_of_their_mean_size": 13.7}, "TASK against HSE06": {"on_each_member's_sign": {"agree": 2, "disagree": 0}, "on_each_pair's_order": {"agree": 1, "disagree": 0}, "mean_difference": -0.205, "mean_absolute_difference_as_percent_of_the_mean_size": 7.2, "mean_absolute_difference_in_changes_between_members_as_percent_of_their_mean_size": 5.3}, "r²SCAN against HSE06": {"on_each_member's_sign": {"agree": 2, "disagree": 0}, "on_each_pair's_order": {"agree": 1, "disagree": 0}, "mean_difference": -0.45, "mean_absolute_difference_as_percent_of_the_mean_size": 15.8, "mean_absolute_difference_in_changes_between_members_as_percent_of_their_mean_size": 10.7}}}, {"quantity": "the level +1/0 with the passivant, in eV over the valence edge of 4H-SiC", "methods_and_checks": ["Plane-wave PAW DFT, with waves that fade out about a cutoff of 510 eV and end at 561, the one k-point (¼, ¼, ¼) and 0.01 eV of Gaussian smearing. The meta-GGA r²SCAN and the screened hybrid HSE06 each relaxed all the atoms, at a fixed lattice. The learned potential PET-MAD proposed the forms. Each defect is in its lowest held charge, and a group such as OH is whole unless a note says otherwise. A layer's band edges are calculated apart, in the same functional on a k-mesh, and lined up by the potential at its inner atoms. They are the bulk material's, and lack a thin layer's confinement, though a monolayer's are those of the lone sheet. A crystal's have r²SCAN's shift from spin–orbit coupling, which nothing else has, and a glass's lie in the tails of its bands. Against 10 measured activation energies of H₂'s reaction with dangling bonds and of the H's loss, with zero-point terms, HSE06 was 0.35 eV off on average (16% of their size). That missed our marks, but beat predicting no change between like cases. The others' mean misses were: HISS 0.36 eV (17%), r²SCAN 0.39 eV (18%). At the Si and Ge of a channel, its barriers counted from H₂ in the gas were on average 0.33 eV too low (21%), and its energies to free an H atom 0.48 eV too high (18%). Some of the measured barriers count from H₂ dissolved in the oxide, which could move that first error by 0.1 eV (6%) either way. Those are all in Si, SiGe, SiC or SiO₂, and no other material's, passivant's or step's energy was checked. r²SCAN's anharmonic X–H stretches were on average 2.6% from 12 measured ones, some of them on free surfaces. That failed our check, as it did no better between like cases than predicting no change. Against 10 measured levels of dangling bonds at Si and SiC under SiO₂, HSE06 was 0.58 eV off on average (28% of the gap). That failed our check, as it did no better between like cases than predicting no change. On Si its +1/0 levels were on average 0.31 eV too low (28%), and its 0/−1 levels 0.13 eV too high (12%). On SiC those of a C adatom over a second-layer C, which may not be the measured centre, were 2.01 eV too high (62%). On the hollow site, which was tried afterwards, its +1/0 level was 0.43 eV too low (13%), and its 0/−1 level 0.92 eV too high (28%). Against 46 measured levels of main-group defects in bulk crystals, placed in the middle of such stacks' channels, HSE06 gave a value for 43, and was 0.13 eV off on average (7% of the gap). That missed our marks, but beat predicting no change between like cases. Against 24 measured levels of transition metals placed likewise, HSE06 was 0.18 eV off on average (13% of the gap). That passed our check. Against 9 measured levels in insulators, which are less surely assigned, HSE06 gave a value for 7, and was 0.54 eV off on average (8% of the insulator's calculated gap), mostly too low. That missed our marks, but beat predicting no change between like cases. Against 36 measured valence offsets at insulators, HSE06 was 0.73 eV off on average (36% of their size), mostly too low. That missed our marks, but beat predicting no change between like cases. HSE06's isotropic hyperfine couplings were a median of 22% from 9 measured ones. That missed our marks, but beat predicting no change between like cases. For SiO₂ on the polar faces of 4H-SiC, the HSE06 barrier for holes from 4H-SiC into amorphous SiO₂, at its (0001) face, is 0.64 eV (23%) under the median of 4 laboratories' measurements, which span 1.1 eV. For SiO₂ on the polar faces of 4H-SiC, the HSE06 barrier for electrons from the valence edge of 4H-SiC into amorphous SiO₂, at its (0001) face, is 0.72 eV (12%) under one laboratory's measurement."], "members": [{"member": "C", "note": "In HSE06's charge +1 and 0 the passivant isn't bonded to C283, as it is in the rest. A level between the two sorts moves the passivant, which may have a barrier.", "HSE06": 1.51, "HISS": 1.72, "TASK": 1.23, "r²SCAN": 1.1}, {"member": "N", "note": "In HSE06 these two charges are never the lowest together. In HSE06's charge 0 the passivant isn't bonded to N283, as it is in the rest. A level between the two sorts moves the passivant, which may have a barrier. Bare: In HSE06 these atoms have left their sites in the clean stack, by up to 2.7 Å: in charge +1, 0 and −1, N283 and C130. The energies and levels of such a charge include that rearrangement. With the passivant: In HSE06 these atoms have left their sites in the clean stack, by up to 2.5 Å: in charge +2, +1 and 0, N283 and C128. The energies and levels of such a charge include that rearrangement.", "HSE06": 0.63, "HISS": 0.87, "TASK": 0.3, "r²SCAN": 0.28}, {"member": "P", "note": "In HSE06 these two charges are never the lowest together. In HSE06's charge +2 the passivant isn't bonded to P283, as it is in the rest. A level between the two sorts moves the passivant, which may have a barrier. Bare: In HSE06's charge 0 the unpaired carrier is diffuse, with 63% of its spin near the defect and at most 14% on any atom, and the level +1/0 lies near or past a band edge. So that may be a shallow state which this small cell confines, and whose depth it can't give.", "HSE06": 1.32, "HISS": 1.68, "TASK": 1.24, "r²SCAN": 1.1}], "agreement": {"margin": 0.05, "HISS against HSE06": {"on_each_member's_sign": {"agree": 3, "disagree": 0}, "on_each_pair's_order": {"agree": 2, "disagree": 0, "too_close_to_tell": 1}, "mean_difference": 0.27, "mean_absolute_difference_as_percent_of_the_mean_size": 23.4, "mean_absolute_difference_in_changes_between_members_as_percent_of_their_mean_size": 17.0}, "TASK against HSE06": {"on_each_member's_sign": {"agree": 3, "disagree": 0}, "on_each_pair's_order": {"agree": 2, "disagree": 0, "too_close_to_tell": 1}, "mean_difference": -0.23, "mean_absolute_difference_as_percent_of_the_mean_size": 19.9, "mean_absolute_difference_in_changes_between_members_as_percent_of_their_mean_size": 28.4}, "r²SCAN against HSE06": {"on_each_member's_sign": {"agree": 3, "disagree": 0}, "on_each_pair's_order": {"agree": 2, "disagree": 0, "too_close_to_tell": 1}, "mean_difference": -0.327, "mean_absolute_difference_as_percent_of_the_mean_size": 28.3, "mean_absolute_difference_in_changes_between_members_as_percent_of_their_mean_size": 21.6}}}, {"quantity": "the level +2/+1 with the passivant, in eV over the valence edge of 4H-SiC", "methods_and_checks": ["Plane-wave PAW DFT, with waves that fade out about a cutoff of 510 eV and end at 561, the one k-point (¼, ¼, ¼) and 0.01 eV of Gaussian smearing. The meta-GGA r²SCAN and the screened hybrid HSE06 each relaxed all the atoms, at a fixed lattice. The learned potential PET-MAD proposed the forms. Each defect is in its lowest held charge, and a group such as OH is whole unless a note says otherwise. A layer's band edges are calculated apart, in the same functional on a k-mesh, and lined up by the potential at its inner atoms. They are the bulk material's, and lack a thin layer's confinement, though a monolayer's are those of the lone sheet. A crystal's have r²SCAN's shift from spin–orbit coupling, which nothing else has, and a glass's lie in the tails of its bands. Against 10 measured activation energies of H₂'s reaction with dangling bonds and of the H's loss, with zero-point terms, HSE06 was 0.35 eV off on average (16% of their size). That missed our marks, but beat predicting no change between like cases. The others' mean misses were: HISS 0.36 eV (17%), r²SCAN 0.39 eV (18%). At the Si and Ge of a channel, its barriers counted from H₂ in the gas were on average 0.33 eV too low (21%), and its energies to free an H atom 0.48 eV too high (18%). Some of the measured barriers count from H₂ dissolved in the oxide, which could move that first error by 0.1 eV (6%) either way. Those are all in Si, SiGe, SiC or SiO₂, and no other material's, passivant's or step's energy was checked. r²SCAN's anharmonic X–H stretches were on average 2.6% from 12 measured ones, some of them on free surfaces. That failed our check, as it did no better between like cases than predicting no change. Against 10 measured levels of dangling bonds at Si and SiC under SiO₂, HSE06 was 0.58 eV off on average (28% of the gap). That failed our check, as it did no better between like cases than predicting no change. On Si its +1/0 levels were on average 0.31 eV too low (28%), and its 0/−1 levels 0.13 eV too high (12%). On SiC those of a C adatom over a second-layer C, which may not be the measured centre, were 2.01 eV too high (62%). On the hollow site, which was tried afterwards, its +1/0 level was 0.43 eV too low (13%), and its 0/−1 level 0.92 eV too high (28%). Against 46 measured levels of main-group defects in bulk crystals, placed in the middle of such stacks' channels, HSE06 gave a value for 43, and was 0.13 eV off on average (7% of the gap). That missed our marks, but beat predicting no change between like cases. Against 24 measured levels of transition metals placed likewise, HSE06 was 0.18 eV off on average (13% of the gap). That passed our check. Against 9 measured levels in insulators, which are less surely assigned, HSE06 gave a value for 7, and was 0.54 eV off on average (8% of the insulator's calculated gap), mostly too low. That missed our marks, but beat predicting no change between like cases. Against 36 measured valence offsets at insulators, HSE06 was 0.73 eV off on average (36% of their size), mostly too low. That missed our marks, but beat predicting no change between like cases. HSE06's isotropic hyperfine couplings were a median of 22% from 9 measured ones. That missed our marks, but beat predicting no change between like cases. For SiO₂ on the polar faces of 4H-SiC, the HSE06 barrier for holes from 4H-SiC into amorphous SiO₂, at its (0001) face, is 0.64 eV (23%) under the median of 4 laboratories' measurements, which span 1.1 eV. For SiO₂ on the polar faces of 4H-SiC, the HSE06 barrier for electrons from the valence edge of 4H-SiC into amorphous SiO₂, at its (0001) face, is 0.72 eV (12%) under one laboratory's measurement."], "members": [{"member": "N", "note": "In HSE06 these two charges are never the lowest together. In HSE06's charge 0 the passivant isn't bonded to N283, as it is in the rest. A level between the two sorts moves the passivant, which may have a barrier. Bare: In HSE06 these atoms have left their sites in the clean stack, by up to 2.7 Å: in charge +1, 0 and −1, N283 and C130. The energies and levels of such a charge include that rearrangement. With the passivant: In HSE06 these atoms have left their sites in the clean stack, by up to 2.5 Å: in charge +2, +1 and 0, N283 and C128. The energies and levels of such a charge include that rearrangement.", "HSE06": 0.76, "HISS": 0.91, "TASK": 0.49, "r²SCAN": 0.38}, {"member": "P", "note": "In HSE06 these two charges are never the lowest together. In HSE06's charge +2 the passivant isn't bonded to P283, as it is in the rest. A level between the two sorts moves the passivant, which may have a barrier. Bare: In HSE06's charge 0 the unpaired carrier is diffuse, with 63% of its spin near the defect and at most 14% on any atom, and the level +1/0 lies near or past a band edge. So that may be a shallow state which this small cell confines, and whose depth it can't give.", "HSE06": 1.35, "HISS": 1.7, "TASK": 0.88, "r²SCAN": 0.82}], "agreement": {"margin": 0.05, "HISS against HSE06": {"on_each_member's_sign": {"agree": 2, "disagree": 0}, "on_each_pair's_order": {"agree": 1, "disagree": 0}, "mean_difference": 0.25, "mean_absolute_difference_as_percent_of_the_mean_size": 23.7, "mean_absolute_difference_in_changes_between_members_as_percent_of_their_mean_size": 33.9}, "TASK against HSE06": {"on_each_member's_sign": {"agree": 2, "disagree": 0}, "on_each_pair's_order": {"agree": 1, "disagree": 0}, "mean_difference": -0.37, "mean_absolute_difference_as_percent_of_the_mean_size": 35.1, "mean_absolute_difference_in_changes_between_members_as_percent_of_their_mean_size": 33.9}, "r²SCAN against HSE06": {"on_each_member's_sign": {"agree": 2, "disagree": 0}, "on_each_pair's_order": {"agree": 1, "disagree": 0}, "mean_difference": -0.455, "mean_absolute_difference_as_percent_of_the_mean_size": 43.1, "mean_absolute_difference_in_changes_between_members_as_percent_of_their_mean_size": 25.4}}}, {"quantity": "the level +2/0 with the passivant, in eV over the valence edge of 4H-SiC", "methods_and_checks": ["Plane-wave PAW DFT, with waves that fade out about a cutoff of 510 eV and end at 561, the one k-point (¼, ¼, ¼) and 0.01 eV of Gaussian smearing. The meta-GGA r²SCAN and the screened hybrid HSE06 each relaxed all the atoms, at a fixed lattice. The learned potential PET-MAD proposed the forms. Each defect is in its lowest held charge, and a group such as OH is whole unless a note says otherwise. A layer's band edges are calculated apart, in the same functional on a k-mesh, and lined up by the potential at its inner atoms. They are the bulk material's, and lack a thin layer's confinement, though a monolayer's are those of the lone sheet. A crystal's have r²SCAN's shift from spin–orbit coupling, which nothing else has, and a glass's lie in the tails of its bands. Against 10 measured activation energies of H₂'s reaction with dangling bonds and of the H's loss, with zero-point terms, HSE06 was 0.35 eV off on average (16% of their size). That missed our marks, but beat predicting no change between like cases. The others' mean misses were: HISS 0.36 eV (17%), r²SCAN 0.39 eV (18%). At the Si and Ge of a channel, its barriers counted from H₂ in the gas were on average 0.33 eV too low (21%), and its energies to free an H atom 0.48 eV too high (18%). Some of the measured barriers count from H₂ dissolved in the oxide, which could move that first error by 0.1 eV (6%) either way. Those are all in Si, SiGe, SiC or SiO₂, and no other material's, passivant's or step's energy was checked. r²SCAN's anharmonic X–H stretches were on average 2.6% from 12 measured ones, some of them on free surfaces. That failed our check, as it did no better between like cases than predicting no change. Against 10 measured levels of dangling bonds at Si and SiC under SiO₂, HSE06 was 0.58 eV off on average (28% of the gap). That failed our check, as it did no better between like cases than predicting no change. On Si its +1/0 levels were on average 0.31 eV too low (28%), and its 0/−1 levels 0.13 eV too high (12%). On SiC those of a C adatom over a second-layer C, which may not be the measured centre, were 2.01 eV too high (62%). On the hollow site, which was tried afterwards, its +1/0 level was 0.43 eV too low (13%), and its 0/−1 level 0.92 eV too high (28%). Against 46 measured levels of main-group defects in bulk crystals, placed in the middle of such stacks' channels, HSE06 gave a value for 43, and was 0.13 eV off on average (7% of the gap). That missed our marks, but beat predicting no change between like cases. Against 24 measured levels of transition metals placed likewise, HSE06 was 0.18 eV off on average (13% of the gap). That passed our check. Against 9 measured levels in insulators, which are less surely assigned, HSE06 gave a value for 7, and was 0.54 eV off on average (8% of the insulator's calculated gap), mostly too low. That missed our marks, but beat predicting no change between like cases. Against 36 measured valence offsets at insulators, HSE06 was 0.73 eV off on average (36% of their size), mostly too low. That missed our marks, but beat predicting no change between like cases. HSE06's isotropic hyperfine couplings were a median of 22% from 9 measured ones. That missed our marks, but beat predicting no change between like cases. For SiO₂ on the polar faces of 4H-SiC, the HSE06 barrier for holes from 4H-SiC into amorphous SiO₂, at its (0001) face, is 0.64 eV (23%) under the median of 4 laboratories' measurements, which span 1.1 eV. For SiO₂ on the polar faces of 4H-SiC, the HSE06 barrier for electrons from the valence edge of 4H-SiC into amorphous SiO₂, at its (0001) face, is 0.72 eV (12%) under one laboratory's measurement."], "members": [{"member": "N", "note": "In HSE06's charge 0 the passivant isn't bonded to N283, as it is in the rest. A level between the two sorts moves the passivant, which may have a barrier. Bare: In HSE06 these atoms have left their sites in the clean stack, by up to 2.7 Å: in charge +1, 0 and −1, N283 and C130. The energies and levels of such a charge include that rearrangement. With the passivant: In HSE06 these atoms have left their sites in the clean stack, by up to 2.5 Å: in charge +2, +1 and 0, N283 and C128. The energies and levels of such a charge include that rearrangement.", "HSE06": 0.69, "HISS": 0.89, "TASK": 0.39, "r²SCAN": 0.33}, {"member": "P", "note": "In HSE06's charge +2 the passivant isn't bonded to P283, as it is in the rest. A level between the two sorts moves the passivant, which may have a barrier. Bare: In HSE06's charge 0 the unpaired carrier is diffuse, with 63% of its spin near the defect and at most 14% on any atom, and the level +1/0 lies near or past a band edge. So that may be a shallow state which this small cell confines, and whose depth it can't give.", "HSE06": 1.33, "HISS": 1.69, "TASK": 1.06, "r²SCAN": 0.96}], "agreement": {"margin": 0.05, "HISS against HSE06": {"on_each_member's_sign": {"agree": 2, "disagree": 0}, "on_each_pair's_order": {"agree": 1, "disagree": 0}, "mean_difference": 0.28, "mean_absolute_difference_as_percent_of_the_mean_size": 27.7, "mean_absolute_difference_in_changes_between_members_as_percent_of_their_mean_size": 25.0}, "TASK against HSE06": {"on_each_member's_sign": {"agree": 2, "disagree": 0}, "on_each_pair's_order": {"agree": 1, "disagree": 0}, "mean_difference": -0.285, "mean_absolute_difference_as_percent_of_the_mean_size": 28.2, "mean_absolute_difference_in_changes_between_members_as_percent_of_their_mean_size": 4.7}, "r²SCAN against HSE06": {"on_each_member's_sign": {"agree": 2, "disagree": 0}, "on_each_pair's_order": {"agree": 1, "disagree": 0}, "mean_difference": -0.365, "mean_absolute_difference_as_percent_of_the_mean_size": 36.1, "mean_absolute_difference_in_changes_between_members_as_percent_of_their_mean_size": 1.6}}}]}